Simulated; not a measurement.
{"formula": "BaCa2Mg", "space_group": "I4/mmm", "property": "optical response and colour of a metal", "method": {"name": "r²SCAN", "program": "dft", "known_error": "In our tests on 21 metals, its reflectance near 633 nm missed the measured one by 4 percentage points in the median, but by 19 to 28 in copper, TiN and AuAl₂, and in an earlier test by 38 in VN."}, "notes": ["The spectrum is that of independent particles, without local fields or spin–orbit coupling. The free electrons' damping isn't calculated, but taken as 0.1 eV. The transitions between bands are smeared by 0.1 eV, and their lifetimes, which would smooth peaks and dips, are left out.", "A reflectance is a flat surface's at normal incidence, and the colour is that of its mirror reflection in daylight. They and ε are means over polarisations. The film is free-standing and has that mean ε, and the sunlight is AM1.5G. The sphere is far smaller than the wavelength, and a value for a range is a mean over photon energy. The dip is the lowest clear local minimum from 390 to 750 nm, and its place is only rough.", "The lowest plasmon is taken as the first energy at which ε₁ rises through zero with an ε₂ under 2, or under 5 if that zero is sharp. The strongest peak of energy loss can lie far higher. Over 8 eV ε₁ often grazes zero, so the plasmon can be many eV wide, and another zero could have counted. Its energy hasn't been tested against measurement."], "caution": "The crystal's structure or ground state is in some doubt; see the notes after the results.", "values": {"unscreened_plasma_energy_of_free_electrons_eV": 2.32, "least_unscreened_plasma_energy_over_polarisations_eV": 2.25, "polarisation_of_plasmon_and_onset": "none, as they are those of the mean ε", "lowest_plasmon_eV": 8.42, "interband_onset_eV": null, "reflectance_percent": {"450 nm": 52, "550 nm": 45, "633 nm": 66, "650 nm": 68}, "permittivity_at_633_nm": {"ε1": -6.4, "ε2": 5.1}, "dip_in_reflectance": {"wavelength_nm": 540, "reflectance_percent": 44}, "interband_ε2": {"0.5 eV": 85, "0.75 eV": 35, "1 eV": 27, "1.25 eV": 18, "1.5 eV": 12, "2 eV": 4.9, "3 eV": 4.6, "5 eV": 3.0}, "plasmonic_quality_−ε1/ε2_at_633_nm": 1.2, "colour_CIELAB": {"L*": 76, "a*": 14, "b*": -1, "C*": 14}, "sunlight_absorbed_by_an_opaque_piece_percent": 36, "daylight_through_a_10_nm_film_percent": 55, "width_of_hyperbolic_range_eV": 0.0, "absorption_of_a_small_sphere_in_water_um2_per_um3": {"400 to 700 nm": 44, "700 to 1350 nm": 7.2}, "mean_interband_ε2_from_800_to_2500_nm": 30}, "structure": {"cell": {"a": 5.821, "c": 20.084}, "sites": [["Ba", "4e", 0, 0, 0.1445], ["Ca", "4c", 0, 0.5, 0], ["Ca", "4e", 0, 0, 0.3518], ["Mg", "4d", 0, 0.5, 0.25]], "relaxed_in": "r²SCAN", "starting_structure": "a calculated one from the Alexandria database"}, "ground_state": {"method": "r²SCAN", "program": "dft", "energy_above_hull_meV_per_atom": 41, "magnetic_order": "none"}, "notes_on_the_results": {"notes": ["The free electrons' plasma energy is 2.32 eV (2.2 across c and 2.4 along c). With the transitions between bands, the lowest plasmon lies at 8.42 eV, where the mean ε₁ rises through zero and ε₂, with the free electrons' part, is 0.29.", "Up to 8 eV, the mean ε₂ of the transitions between bands has local peaks of 6.9 at 2.6 eV and 3.0 at 4.8 eV. It is already over 1 at 0.3 eV, the lowest energy that is looked at, so no onset is given. A clear window, in which it stays under 1 just above the plasmon, is looked for only where the plasmon lies under 5 eV.", "At 633 nm, depending on the polarisation, it reflects 68% across c and 62% along c, a contrast of 6 points.", "Between 0.5 and 5 eV, a small sphere of it in water absorbs with its most prominent peak at 3.49 eV, where its cross-section for each volume is 121 μm² per μm³ and ε is −3.2 + 2.7i for the polarisation that absorbs most. The sphere's plasmon needs ε₁ near −3.5 and a small ε₂.", "From 4.44 eV to 4.53 eV, ε₁ is negative for one polarisation and positive for another. But to count as hyperbolic it has to be larger in size than ε₂ in both, and no such range is 0.05 eV wide. Within that stretch it comes nearest at 4.48 eV, where ε is −1.0 + 3.0i across c and 0.07 + 2.6i along c.", "The remaining notes are on the crystal's structure and ground state.", "Another structure of this formula, one from Alexandria in space group P4mm, lies 10 meV per atom below the crystal."]}, "run_times": {"this_property": ["r²SCAN single point with independent-particle optics (8 atoms, 243 k-points, 160 bands, k·p interpolation between the k-points): 2.3 min on 4 vCPUs (Intel Xeon)."]}}